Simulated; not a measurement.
{"molecule": "SiMeBr3", "what": "The cross section and rate for the ionisation of tribromo(methyl)silane by electrons, with its polarisability, in the gas", "formula": "CH3Br3Si", "ligands": {"Me": "methyl"}, "about": "Each species is calculated as one molecule in vacuum, in its lowest form found. Molecules are chosen to fill series, and some have never been made.", "series": ["The ions of MMeBr3, in the gas", "The ions of SiBr3X, in the gas", "The ions of SiMeX3, in the gas", "The ions of SiMe₄₋ₙBrₙ, in the gas", "The ions of SiMeBrₙ, in the gas"], "method": {"structure": "The lowest form found of the neutral, a singlet, from starts that the learned potential OrbMol-v2 proposed. It was relaxed in ωB97X-D3(BJ), in PySCF.", "cross_section": "The binary-encounter-Bethe (BEB) model of Kim and Rudd (Phys. Rev. A 50, 3954), a formula with no fitted constant, on the binding and kinetic energies of Hartree–Fock orbitals from PySCF 2.15.1. Those are in def2-TZVP. The level with the largest share (94%) of the orbital that ωB97X-D3(BJ)'s ion lacks is moved to ωB97M-V's vertical ionisation energy, as is any that lies above that, and the others keep Hartree–Fock's energies, which are often too deep. The rates depend strongly on those levels, so they're rougher than the peak. It's the total over all the ions that a collision gives, but leaves out excitation followed by autoionisation. Orbitals of like energies are listed together. Atoms beyond Ne have that basis uncontracted, and SBKJC core potentials, after Huo and Kim (Chem. Phys. Lett. 319, 576). Ionisation from those cores is left out.", "on_G₀W₀'s_levels": "The same sum, on ωB97X-D3(BJ)'s orbitals in that basis, with their binding energies from PySCF's G₀W₀ (density-fitted, by analytic continuation), and with no level moved. Each estimates a band of the photoelectron spectrum, without spin–orbit coupling, though beyond about 20 eV a real band often breaks up into satellites. Levels that DFT puts deeper than 40 eV only keep DFT's energies, and are marked so. A level's make-up is Löwdin's, in the free atoms' orbitals.", "dipole_and_polarisability": "ωB97M-V without its VV10 term, in PySCF, with all electrons in x2c-TZVPPall and diffuse functions. The polarisability is the electronic part alone, from the dipole in small static fields."}, "checks_against_measurements": ["On 13 measured peak cross sections of main-group molecules (etchants, CO2 and halides of Si, Ga, Ge and Sn), BEB on Hartree–Fock's levels is off by a mean of 1.54 Å² (20.6%), and it misses the limits that were set beforehand (20% in values, 50% in their differences, and 85% of those with the right sign). Its mean signed error is -9.8%, and its largest is 3.71 Å². Its differences between related molecules are 38% off, and 10 of the 11 that are clearly not zero have the right sign. On those 13, BEB on G₀W₀'s levels is off by 22.7%, and misses the limits too. On 7 more (alcohols, oxides of nitrogen and C2H2), which are too few to judge, the two are off by 12.5% and 20.6%, or 16.1% and 19.5% with a rough value for SiMe4.", "The rates, and the cross sections away from the peak, aren't checked.", "On 240 measured photoelectron bands up to 20 eV, of 50 small closed-shell molecules with no metal (matched in order), G₀W₀ is off by a mean of 0.24 eV (1.6%) and at most 1.0 eV, which passes the limit of 3% that was set beforehand. On 58 measured first bands of closed shells, many with heavy atoms, G₀W₀ is off by a mean of 0.15 eV (1.3%) and at most 0.5 eV, which passes the limit of 3% that was set beforehand. Radicals' aren't checked.", "On 16 measured polarisabilities (of hydrides, halides, three metallocenes and OsO4), ωB97M-V is off by a mean of 0.31 Å³ (3.6%), which passes the limit of 6% that was set beforehand, as do its trends. It had no case like this one, so this counts as unchecked."], "vertical_ionisation_energy_eV": {"ωB97M-V": 10.55, "PBE0-D3(BJ)": 10.12, "r²SCAN-D4": 9.93, "B2GP-PLYP-D3(BJ)": 10.38, "CCSD(T)": 10.61}, "Hartree–Fock_orbitals_[binding_eV,kinetic_eV,electrons]": [[11.2, 19.4, 2, "moved to the ionisation energy"], [11.5, 19.0, 4], [11.7, 21.8, 2], [12.3, 17.8, 4], [14.1, 19.2, 6], [16.2, 23.9, 4], [18.4, 16.2, 2], [26.6, 31.4, 2], [28.4, 13.5, 4], [29.5, 11.6, 2], [305.8, 435.8, 2]], "BEB_cross_section_Å²": {"12 eV": 0.363, "15 eV": 2.65, "20 eV": 6.97, "30 eV": 12.4, "50 eV": 16.4, "70 eV": 16.8, "100 eV": 15.8, "200 eV": 12.0, "500 eV": 6.75, "1000 eV": 4.02}, "its_peak": {"eV": 65, "Å²": 16.8}, "BEB_rate_coefficient_for_Maxwellian_electrons_m³_per_s": {"kT = 2 eV": {"value": 3.6e-16, "with_the_methods'_highest_and_lowest_ionisation_energies": [3.6e-16, 4.1e-16]}, "kT = 3 eV": {"value": 3.4e-15, "with_the_methods'_highest_and_lowest_ionisation_energies": [3.4e-15, 3.7e-15]}, "kT = 5 eV": {"value": 2.4e-14, "with_the_methods'_highest_and_lowest_ionisation_energies": [2.4e-14, 2.5e-14]}, "kT = 10 eV": {"value": 1.2e-13, "with_the_methods'_highest_and_lowest_ionisation_energies": [1.2e-13, 1.3e-13]}}, "on_G₀W₀'s_levels": {"G₀W₀_levels_[binding_eV,kinetic_eV,electrons,make-up]": [[10.6, 19.7, 2, "100% Br 4p"], [11.0, 19.3, 4, "98% Br 4p"], [11.1, 22.6, 2, "74% Br 4p, 20% C 2p"], [11.6, 17.9, 4, "98% Br 4p"], [13.3, 19.7, 6, "58% Br 4p"], [15.3, 23.5, 4, "51% C 2p, 29% H 1s"], [17.1, 16.3, 2, "39% Br 4p, 26% Si 3s"], [23.3, 32.1, 2, "49% C 2s, 32% H 1s"], [24.2, 13.7, 4, "86% Br 4s"], [25.3, 11.5, 2, "73% Br 4s"], [279.8, 435.4, 2, "99% C 1s", "DFT's"]], "BEB_cross_section_Å²": {"12 eV": 0.684, "15 eV": 3.46, "20 eV": 8.27, "30 eV": 14.2, "50 eV": 18.3, "70 eV": 18.6, "100 eV": 17.4, "200 eV": 13.0, "500 eV": 7.29, "1000 eV": 4.33}, "its_peak": {"eV": 62, "Å²": 18.7}, "BEB_rate_coefficient_for_Maxwellian_electrons_m³_per_s": {"kT = 2 eV": 4.8e-16, "kT = 3 eV": 4.3e-15, "kT = 5 eV": 2.9e-14, "kT = 10 eV": 1.4e-13}, "agreement": "Its first level, at 10.64 eV, is within 1% of ωB97M-V's vertical ionisation energy without its spin–orbit shift. Its peak is 11% above that on Hartree–Fock's levels, and its rate at kT = 3 eV is 27% above theirs."}, "in_ωB97M-V": {"dipole_moment_D": 1.78, "mean_polarisability_Å³": 15.0}, "atoms_in_ωB97X-D3(BJ)_Å": "Si 0.000 0.000 0.000; C 0.915 -0.300 1.572; H 1.836 -0.849 1.365; H 1.164 0.655 2.041; H 0.295 -0.884 2.256; Br -1.849 1.121 0.390; Br 1.237 1.163 -1.394; Br -0.527 -1.905 -0.959", "run_times": ["ωB97X-D3(BJ) relaxations of a neutral species, with its vibrations, and its single points in four functionals and with spin–orbit coupling, and its ions at that structure, its Hartree–Fock orbitals and its dipole in small fields, in PySCF (8 atoms): 681 s on 8 vCPUs (Intel Xeon).", "ωB97X-D3(BJ) single points of a neutral and its cation, with the neutral's Hartree–Fock orbitals and G0W0 levels, in PySCF (8 atoms): 92 s on 4 vCPUs (AMD EPYC)."]}